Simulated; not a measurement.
{"material": "anatase TiO₂ with 2 Er for Ti and 1 O vacancy in 16 formula units, in the lowest arrangement found, stress-free", "wanted": "its permittivity, soft modes and gap, as a capacitor's dielectric", "series": ["anatase TiO₂ with 2 M for Ti and 1 O vacancy in 16 formula units, in the lowest arrangement found, stress-free: M changes", "anatase TiO₂ with n times 2 Er for Ti and 1 O vacancy, in the lowest arrangement found, stress-free: the share changes"], "method": "Plane-wave PAW DFT in VASP 6.6.1 (a patched build, r10), at 0 K and without spin, in a neutral periodic cell, Ti₁₄Er₂O₃₁. It has a cutoff of 600 eV, mostly the GW potentials, a correction for Pulay stress, and 4 k-points, moved a quarter of a step off Γ. The 4f shell of Er is held in the core. The learned potential PET-MAD relaxed all 49 distinct arrangements of the added and missing atoms. It then searched for distortions from 222 shaken starts, and PBEsol relaxed its lowest 4 minima and went on from the lowest. The arrangements had two searches, of which the second and longer favoured symmetric ones, and replaced the first only if PBEsol put it 3 meV per formula unit lower. Each functional relaxed the atoms and the lattice itself, and went on downhill wherever a vibration at Γ was unstable, alone or with a strain, whose stiffness was taken from the learned potential. So only distortions with this cell's period were tried. Force constants are by central differences: along all 138 directions in PBEsol, and along the soft and polar ones (22 in r²SCAN+rVV10 and 28 in the LDA) in the others, with PBEsol's between the rest. Optical permittivities and Born charges are by perturbation theory, which VASP doesn't have for meta-GGAs. So each permittivity that is labelled r²SCAN+rVV10 has that functional's structure and forces, but PBEsol's optical part and Born charges on that structure. For fields of 1 MV/cm, the atoms are relaxed at fixed strain under the field's forces on their zero-field Born charges, with the symmetry that the field leaves. Gaps are on a finer mesh through Γ. A hybrid's is for the r²SCAN+rVV10 structure, as PBEsol's gap there plus the hybrid's change from it on a coarse mesh. The dielectric-dependent hybrid is PBE0 with its share of exact exchange set to 1 over PBEsol's mean optical permittivity there.", "definitions": "Permittivities are relative and at fixed strain, for one domain with classical ions at 0 K, and have no part from moving walls, hopping defects or carriers. a, b and c are the conventional axes of the ideal anatase structure, as this cell deforms them. Where it shears them, values along a, b and c are along the three perpendicular directions that lie nearest to them. A mean is a third of the trace. A numerical range is for every force constant being 0.1 eV/Å² stiffer or softer, and a permittivity is given as over a value where a direction that carries a dipole is too flat to resolve. The permittivity between two fields is the change in electric displacement over the change in field, each applied to the relaxed cell. An axis's soft mode is the lowest transverse vibration that gives at least a tenth of the ions' permittivity along it, or else the one that gives most. Where several give about a tenth, a slight change in the forces can change which that is. A negative frequency is an imaginary one. A polar distortion is one that allows a polarisation which the ions on their ideal sites wouldn't, and may be only a dopant's off-centring. Shifts are from the nearest ideal sites, less the anions' mean shift. Their polarisation has no part from the electrons, and includes that of the atoms that move around a dopant or vacancy, which isn't ferroelectricity. Space groups hold within 0.012 Å, and coordinations are Hoppe's effective ones. A cell's framework is the bonds of the cations on Ti's sites, up to 1.3 times each one's mean length. The cell counts as its phase while it keeps most of the ideal framework's bonds, gains few others, and keeps roughly its shape, so it may be tilted, distorted, or rebuilt around a dopant.", "known_errors": ["Against measurements, where the first method is judged by marks that were set beforehand. In these checks alone, a cell with any polar distortion counts as having a 1/ε of 0, since none of the measured crystals is ferroelectric.", "1/ε of rutile, anatase, SnO₂ and GeO₂ at room temperature, in r²SCAN+rVV10, PBEsol and the LDA: 7 values are off by a mean 27%, 31% and 21%, or with signs −23%, −31% and −19% (mark 20%). That misses.", "1/ε of rutile, titanates and BaZrO₃ under 50 K, in r²SCAN+rVV10, PBEsol and the LDA: 6 values are off by a mean 32%, 49% and 31%, or with signs −27%, −49% and −2.7% (mark 20%). That misses.", "1/ε between undoped oxides or their axes, in r²SCAN+rVV10, PBEsol and the LDA: 20 changes are off by 23%, 24% and 26% of their mean size (mark 50%); the sign is right in 20, 20 and 20 of 20 (mark 80%). That passes. Scored again afterwards, with each polar cell's own permittivity: 20 changes are off by 24%, 26% and 26% of their mean size; the sign is right in 20, 19 and 20 of 20.", "1/ε with doping or alloying, in rutile, perovskites and MgO, where Al in rutile has only a sign, in r²SCAN+rVV10, PBEsol and the LDA: 7 changes are off by 132%, 122% and 136% of their mean size (mark 50%); the sign is right in 8, 5 and 7 of 10 (mark 80%). That misses. Scored again afterwards, with each polar cell's own permittivity: 7 changes are off by 62%, 72% and 63% of their mean size; the sign is right in 8, 6 and 7 of 10.", "SrTiO₃'s permittivity between ±1 MV/cm at room temperature, from a fit that is probably extrapolated, and which of two directions in rutile a field lowers more, in r²SCAN+rVV10, PBEsol and the LDA: 1 value is off by 39%, 54% and 17%, or with signs 39%, 54% and 17% (mark 30%); the sign is right in 1, 1 and 1 of 1 (mark 100%). That misses.", "Undoped oxides' soft modes at room temperature, in r²SCAN+rVV10, PBEsol and the LDA: 11 values are off by a mean 17%, 27% and 15%, or with signs −14%, −27% and −9% (mark 15%). That misses.", "Undoped oxides' lattice constants at room temperature, in r²SCAN+rVV10, PBEsol and the LDA: 12 values are off by a mean 0.2%, 0.3% and 1.2%, or with signs −0.2%, −0.3% and −1.2% (mark 0.5%). That passes.", "Undoped oxides' optical permittivity, which for the first method is PBEsol's on its structure, in r²SCAN+rVV10, PBEsol and the LDA: 7 values are off by a mean 15%, 16% and 15%, or with signs 15%, 16% and 15% (mark 10%). That misses.", "Undoped oxides' gaps, mostly optical ones, in HSE06, the dielectric-dependent hybrid, r²SCAN+rVV10, PBEsol and the LDA: 18 values are off by a mean 8%, 6%, 29%, 42% and 40%, or with signs −2.6%, 3.0%, −29%, −42% and −40% (mark 10%); 11 changes are off by 38%, 20%, 38%, 48% and 43% of their mean size (mark 50%); the sign is right in 10, 11, 10, 9 and 10 of 11 (mark 80%). That passes.", "A ferroelectric cell's permittivity is that of one frozen domain. So a dopant or strain that makes it more polar can lower it here, and yet raise it at room temperature, by bringing the Curie point nearer. No such permittivity has a check against measurements.", "A finer k-mesh moved a soft mode's force constant by up to 0.1 eV/Å² in rutile, anatase and SrTiO₃, which is about 3% of a permittivity of 100, and 30% of one of 1,000. Equivalent axes can differ by as much. Four cases were repeated whole on finer meshes, which moved their gaps by under 1%.", "In the first 63 repeats in Quantum ESPRESSO, with other potentials, PBEsol's 1/ε differed by a median 3%. Soft crystals differed more: KTaO₃'s permittivity was about 330 here and 2,500 there, and BaO's 109 and 75.", "A doped cell is one arrangement, and not an average over them. So the arrangement, and the cell's shape, can decide the sign of a change, and of a trend with the share.", "The learned potential slightly favours polar forms. Of the first 135 cells that were searched again from another seed, two ended lower, by 1 and 4 meV per formula unit. "], "doubts": ["Some of these results are doubtful; see the notes after them."], "optical_permittivity_along_a_b_c": {"PBEsol": [6.15, 5.87, 5.61]}, "along a (the most polarisable axis in PBEsol)": {"static_permittivity's_numerical_range": {"PBEsol": [54.2, 57.9]}}, "its_share_of_the_ions'_permittivity": {"PBEsol": [0.28, 0.25, 0.11]}, "space_group": {"r²SCAN+rVV10": "P1, with a polar distortion", "PBEsol": "P1, with a polar distortion", "LDA": "Pm, whose arrangement is itself polar"}, "a_b_c_A": {"PBEsol": [3.799, 3.803, 9.887]}, "angles_deg": {"PBEsol": [90.0, 90.1, 90.0]}, "notes_on_the_results": {"doubts": ["From some starts the learned potential relaxed the anatase cell into another structure, which it put about 13 meV per formula unit lower, so that cell is probably only metastable.", "In the LDA a vibration that carries a dipole is so soft that the static permittivity along a (the most polarisable axis in PBEsol) is uncertain by more than 20%.", "The cell has a polar distortion in r²SCAN+rVV10 and PBEsol but not in the LDA, so their static permittivities may lie on opposite sides of a polar instability.", "In r²SCAN+rVV10 and PBEsol a field of 1 MV/cm seems to switch the cell to another polarisation or form, which may even lie slightly lower, so the permittivity between the fields includes that jump, and may not be reversible.", "In r²SCAN+rVV10, PBEsol and the LDA the cell is polar, so its permittivity may be a frozen ferroelectric's, and far from that at room temperature."]}, "run_times": ["a search with the learned potential PET-MAD (47 atoms): 449 s on 16 vCPUs (AMD EPYC).", "a search with the learned potential PET-MAD (47 atoms): 731 s on 32 vCPUs (AMD EPYC).", "PBEsol relaxation in VASP, 5 runs (47 atoms): 334 to 766 s each on 32 vCPUs (AMD EPYC, Intel Xeon).", "PBEsol forces on displaced atoms in VASP, 11 runs (47 atoms): 1,702 to 3,355 s each on 32 vCPUs (AMD EPYC, Intel Xeon).", "r²SCAN+rVV10 relaxation in VASP, 2 runs (47 atoms): 710 to 1,230 s each on 32 vCPUs (AMD EPYC).", "PBEsol permittivity and Born charges by perturbation theory in VASP, 2 runs (47 atoms): 1,542 to 2,074 s each on 32 vCPUs (AMD EPYC).", "r²SCAN+rVV10 forces on displaced atoms in VASP, 6 runs (47 atoms): 808 to 2,170 s each on 32 vCPUs (AMD EPYC, Intel Xeon).", "r²SCAN+rVV10 relaxation under constant forces in VASP, 5 runs (47 atoms): 737 to 1,716 s each on 32 vCPUs (AMD EPYC, Intel Xeon).", "r²SCAN+rVV10 levels on a fine mesh in VASP (47 atoms): 969 s on 32 vCPUs (Intel Xeon).", "PBEsol relaxation under constant forces in VASP, 2 runs (47 atoms): 470 to 1,126 s each on 32 vCPUs (AMD EPYC).", "PBEsol levels on a fine mesh in VASP, 2 runs (47 atoms): 1,223 to 1,296 s each on 32 vCPUs (AMD EPYC).", "LDA relaxation in VASP (47 atoms): 509 s on 32 vCPUs (AMD EPYC).", "LDA forces on displaced atoms in VASP, 4 runs (47 atoms): 261 to 2,419 s each on 32 vCPUs (AMD EPYC).", "LDA permittivity and Born charges by perturbation theory in VASP (47 atoms): 3,371 s on 32 vCPUs (Intel Xeon).", "LDA relaxation under constant forces in VASP (47 atoms): 621 s on 32 vCPUs (Intel Xeon).", "LDA levels on a fine mesh in VASP (47 atoms): 1,095 s on 32 vCPUs (AMD EPYC).", "HSE06 single point in VASP (47 atoms): 1,309 s on 32 vCPUs (Intel Xeon).", "dielectric-dependent hybrid single point in VASP (47 atoms): 978 s on 32 vCPUs (Intel Xeon).", "a relaxation with the learned potential PET-MAD (47 atoms): 58 s on 8 vCPUs (Intel Xeon)."]}